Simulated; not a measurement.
{"property": "adsorption energy beyond DFT", "adsorbate": "H", "adsorbate_name": "hydrogen atom", "adsorbate_formula": "H", "surface": "Mo(110), with half a layer of O in threefold hollows (2×1)", "series": ["Adsorption of single atoms on Mo(110), with half a layer of O in threefold hollows (2×1), changing the element", "Adsorption of H on metals with adsorbed O, changing the metal, with its usual cover of O", "Adsorption of H on the metals, nitrides and oxides that meet in selective deposition, changing the surface"], "definition": "The energy of the slab with one adsorbate, less those of the relaxed clean slab and the free adsorbate, so that a negative one means binding. It has no zero-point, thermal or spin–orbit term.", "slab": "The slab was cut from the bulk crystal, with 4 atomic layers. The lowest 2 are held at the bulk's places. Its cell has 64 Mo and 8 O, and one adsorbate on one side, which is 0.89 per nm².", "structures": "A value beyond DFT is from single points on r²SCAN+rVV10's lattice and structures, and not at its own minimum. The structure with the adsorbate is the lowest found in which it stays whole, from poses that learned potentials proposed. It is bonded to 3 Mo of the surface, in a hollow with no atom of the next layer beneath it.", "methods": {"RPA": "Exact exchange and the RPA's correlation on PBEsol's orbitals, with PAW, cutoffs of 570 eV for the orbitals and 200 eV for the response, and the DFT code's own corrections for that cutoff and for the mesh. It takes the whole slab, without spin, in a cell 20 Å high, with a shifted 2×2 mesh, and the free adsorbate in a box, spin-polarised, with 1 unpaired electron. The slab has Fermi–Dirac smearing of 0.1 eV.", "the functionals": "Plane-wave PAW DFT, with a dipole correction and Gaussian smearing of 0.2 eV, extrapolated to none. r²SCAN+rVV10 relaxed the slabs at a cutoff of 570 eV with a Γ-centred 3×3 mesh. rev-vdW-DF2, vdW-DF2 and RPBE each relaxed the lowest structure and its references again, with no search of its own (so a looser form may be lower in it) and with the slab scaled to its own lattice, at 510 eV (570 for vdW-DF2). The free adsorbate is in a box, at Γ with 0.01 eV of smearing. The DFT code's cutoffs are the middle of a smooth edge, and its single points have its search for lower electronic states. The slab's runs have no spin, and that with the adsorbate was tested for a magnetic state."}, "known_errors": {"beyond DFT": "This sort of face and adsorbate is unchecked against measurements. Against 14 measured energies of H, O, I, CH₃, CO and NO on late transition metals, RPA erred by 0.12 eV (6%) on average, which met our marks; r²SCAN+rVV10 erred by 0.54 eV (27%) in the same cases. In tests of convergence alone, a finer mesh or a higher response cutoff moved the RPA by 0.01 eV (1%) on average.", "the functionals": "This sort of face wasn't checked against measurements. On others r²SCAN+rVV10 mostly bound small adsorbates too strongly, with mean errors of 23% for atoms, radicals and CO on bare metals, 31% for other molecules there and 41% on bare conducting compounds. Against the RPA on its own structures, on Cu, Ru, Mo and TiN, r²SCAN+rVV10 bound molecules more strongly by 0.42 eV on average (44%, in 38 cases), and atoms and radicals by 0.45 eV (12%, in 17). rev-vdW-DF2 did so by 21% and 13%. In 70 random cases, two searches that were at least as thorough as this one differed by over 0.05 eV in five (by up to 1.2 eV, or about 50%), and in a sixth only one of them found a minimum with the molecule whole. So a lower structure is missed in a few per cent or more. In 25 cases, 1.3 to 2 times the area moved the energy by 0.02 eV on average (1%), and 0.19 at most. On ten metallic faces two more held layers moved CO's and O's energies by 0.06 eV on average (2%), and by 0.13 at most."}, "notes": ["The pattern of O is borrowed from W(110)."], "adsorption_energy_eV": {"RPA": -2.69, "r²SCAN+rVV10": -2.8, "rev-vdW-DF2": -2.82, "vdW-DF2": -2.6, "RPBE": -2.55}, "agreement": "All the methods agree on the sign.", "structure": {"about": "In Å, from the slab's nearest atom, with z along the outward normal.", "cell_ang": [[10.891, 0.0, 0.0], [-3.63, 10.268, 0.0], [0.0, 0.0, 25.0]], "adsorbate": ["H -1.22 0.89 1.11"], "nearest_atoms_of_the_slab": ["Mo 0.00 0.00 0.00", "Mo -2.64 -0.09 0.03", "Mo -0.94 2.61 -0.03", "O 1.44 0.85 1.16", "O -4.06 0.87 1.15", "Mo -3.54 2.49 0.03", "O 0.52 3.43 1.16", "O -3.15 -1.73 1.16", "Mo -1.74 1.24 -2.23", "Mo 1.93 2.48 0.03", "Mo -1.71 -2.65 0.04"]}, "run_times": ["the RPA on PBEsol's orbitals, in the DFT code, 2 runs (72 to 73 atoms): 146 to 152 s each on one H200.", "the RPA on PBEsol's orbitals, for the free adsorbate, in the DFT code (1 atoms): 11 s on one H100."]}